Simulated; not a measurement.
{"formula": "HgScTc2O8", "space_group": "P-3m1", "property": "relaxed structure and formation energy", "method": {"name": "r²SCAN+rVV10", "program": "dft", "known_error": "On layered crystals in our tests, it missed measured formation enthalpies by 0.08 eV per atom and volumes by 1.9% on average. Its competing phases and elements may have used any of our builds. Put on one zero, their energies agreed within 0.13 meV per atom in nine of ten, but about one magnetic run in fifty ended in another state."}, "notes": ["The values with spin–orbit coupling rest on a further run, with no atom moved and the spins started along c. All the others leave it out.", "The hull is built from a list of measured and predicted phases of these elements, in the same method. Most of those were relaxed by a learned potential and then loosely by DFT, which in a few left the potential's cell as it was.", "In our tests the cohesive energies of 22 transition metals missed by 0.4 eV per atom on average, and a compound carries its elements' errors in proportion.", "The density takes Tc's mass number as 98.", "The states at the Fermi level are averaged over about 0.1 eV.", "A label such as O1 counts that element's sites, in the structure's order.", "Our list of phases has no other structure of this formula, so none was compared.", "Technetium has no stable isotope, so this crystal is radioactive.", "Without a U, r²SCAN+rVV10 can turn an insulating oxide or halide with moments into a metal.", "r²SCAN+rVV10 can give a metal moments that are too large, or that the real one lacks, and can choose the wrong order."], "caution": "Some of these results are doubtful; see the notes after them.", "values": {"formation_energy_eV_per_atom": -1.781, "energy_above_hull_meV_per_atom": 117, "cohesive_energy_eV_per_atom": 5.2, "band_gap_eV": 0.0, "states_at_fermi_level_per_eV_per_atom": 0.4, "unenhanced_sommerfeld_coefficient_mJ_per_K2_per_mol_of_atoms": 0.94, "density_g_per_cm3": 4.28, "volume_Å3_per_atom": 18.42, "magnetic_order": "ferromagnetic", "kind_of_order_is_decided_in_this_method": false, "net_moment_μB_per_formula_unit": 0.75, "formation_energy_with_spin_orbit_eV_per_atom": -1.773, "band_gap_with_spin_orbit_eV": 0.0, "states_at_fermi_level_with_spin_orbit_per_eV_per_atom": 0.4, "dimensions_of_bonding": 3, "is_polar": false, "nearest_neighbours_Å": {"Tc–O": 1.69, "Sc–O": 2.08, "Hg–O": 3.1}, "neighbours": {"Hg": "12 O (6 at 3.10 and 6 at 3.39 Å)", "Sc": "6 O at 2.08 Å [ScO₆ octahedron]", "Tc": "4 O (1 at 1.69 and 3 at 1.75 Å) [TcO₄ tetrahedron]", "O1": "1 Tc at 1.69 Å and 3 Hg at 3.39 Å", "O2": "1 Tc at 1.75 Å, 1 Sc at 2.08 Å (Tc–O–Sc 166°) and 1 Hg at 3.10 Å"}, "shortest_distances_of_other_pairs_Å": {"Hg–Sc": 3.74, "Sc–Tc": 3.8, "Hg–Tc": 3.91}, "lowest_mixture_of_other_formulas": [{"formula": "HgTcO4", "space_group": "P2_1/c", "share_of_atoms": 0.5, "formation_energy_eV_per_atom": -1.24, "structure_is_by_analogy": true}, {"formula": "Tc18O49", "space_group": "P2/m", "share_of_atoms": 0.215, "formation_energy_eV_per_atom": -1.538, "structure_is_by_analogy": true}, {"formula": "Sc2O3", "space_group": "Ia-3", "share_of_atoms": 0.208, "formation_energy_eV_per_atom": -3.914, "structure_is_from": "the Materials Project"}, {"formula": "TcO2", "space_group": "Pbcn", "share_of_atoms": 0.077, "formation_energy_eV_per_atom": -1.719, "structure_is_by_analogy": true}], "energy_above_that_mixture_meV_per_atom": 117}, "structure": {"cell": {"a": 5.842, "c": 7.478}, "sites": [["Hg", "1a", 0, 0, 0], ["Sc", "1b", 0, 0, 0.5], ["Tc", "2d", "1/3", "2/3", 0.2652], ["O", "2d", "1/3", "2/3", 0.0392], ["O", "6i", 0.1708, 0.8292, 0.3446]], "relaxed_in": "r²SCAN+rVV10", "before_relaxation": {"source": "a calculated one from the Alexandria database", "space_group": "P-3m1", "cell": {"a": 5.921, "c": 8.421}, "sites": [["Hg", "1a", 0, 0, 0], ["Sc", "1b", 0, 0, 0.5], ["Tc", "2d", "1/3", "2/3", 0.2896], ["O", "2d", "1/3", "2/3", 0.086], ["O", "6i", 0.1704, 0.8296, 0.3608]]}}, "notes_on_the_results": {"notes": ["DFT reaches this structure both by itself and after a learned potential has taken the relaxation's first steps. No distortion of lower symmetry was looked for, except any that an order of spins or orbitals brings, so the crystal may be unstable against one.", "Through its 12 O, Hg shares faces with 2 Sc, and edges with 6 Hg and 6 Tc. Through its 6 O, Sc shares faces with 2 Hg, and corners with 6 Tc. Through its 4 O, Tc shares edges with 3 Hg, and corners with 3 Sc.", "The crystal's strongest bonds, judged by their lengths, formed layers before its relaxation, and now form a three-dimensional network. A bond that joins them, Hg–O, has shortened from 3.51 to 3.10 Å.", "The formation energy is relative to solid Hg, hcp Sc (ferromagnetic in r²SCAN+rVV10, unlike the real metal; the moments lower that metal by about 40 meV per Sc atom), hcp Tc and O₂ molecules.", "The magnetic order is undecided, since the lowest states are too close to rank with confidence.", "Its Fermi level lies about 0.5 eV above a gap of about 1.0 eV, with 1 electron between them for every 12 atoms."]}, "run_times": {"relaxation_and_ground_state": ["The learned potential PET-MAD, first guess at the structure, which DFT may not use (12 atoms): 17 s on 4 vCPUs (AMD EPYC).", "r²SCAN+rVV10 single point, 6 runs (12 atoms): from 8 s (144 k-points, light settings) to 21 s (144 k-points, spin-polarised, light settings) on 4 vCPUs (Intel Xeon), summing to 82 s.", "r²SCAN+rVV10 single point, 8 runs (spin-polarised, light settings): from 7 s (12 atoms, 100 k-points) to 30 s (24 atoms, 72 k-points) on 16 vCPUs (Intel Xeon), summing to 2.7 min.", "r²SCAN+rVV10 relaxation, 6 runs (12 atoms, spin-polarised): from 14 s (100 k-points, 2 steps) to 45 s (400 k-points, 3 steps) on 16 vCPUs (Intel Xeon), summing to 3.0 min.", "r²SCAN+rVV10 single point with band energies, 2 runs (12 atoms, 525 k-points, spin-polarised): 20 s (bands at 43 k-points) and 26 s (bands at 117 k-points) on 16 vCPUs (Intel Xeon).", "r²SCAN+rVV10 single point with density of states (12 atoms, 100 k-points, 800-point k-mesh for the density of states, spin-polarised): 19 s on 16 vCPUs (Intel Xeon).", "r²SCAN+rVV10+SOC single point with density of states (12 atoms, 100 k-points, 800-point k-mesh for the density of states): 33 s on 16 vCPUs (Intel Xeon).", "Together these used 2.1 vCPU-hours."]}}